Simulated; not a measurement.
{"step": "CH3CH2OH* → CH3CH2O* + H*", "covered_by": "PhEt*, 2 in the cell, or 1.3 a nm²", "abbreviations": {"PhEt": "ethylbenzene, C8H10"}, "face": "Ru(0001)", "about": "Part of a network of reactions for the thermal atomic layer deposition of Ru on itself. The slab was cut from the crystal at rev-vdW-DF2's lattice (a = 2.711, c = 4.276 Å), and is 6.4 Å thick, with its lowest 50% of atoms held. In rev-vdW-DF2's tests of this slab with Cl, CO and an adatom, a finer k-mesh than the energies' moved an energy of adsorption by up to 0.01 eV (0.5%), a wider cell (where the site was the same) by 0.01 eV (0.6%), and more held layers by 0.07 eV (3.3%), where the percentages are of those energies' mean size.", "method": "Plane-wave PAW DFT in our DFT code. rev-vdW-DF2 made the structures and vibrations, from starts that learned potentials proposed, and r²SCAN+rVV10, optB88-vdW and RPBE are single points on those structures. optB88-vdW is close kin to rev-vdW-DF2, so their agreement shows little. RPBE has no dispersion, so it binds large fragments too weakly, to the slab and to each other. A star marks what is adsorbed. Energies are electronic, with no zero-point energy unless they say so. PET-MAD ran with D3 dispersion. The slab is Ru100, with its lowest 50 atoms held, in a cell of 1.59 nm² by 25 Å, with a dipole correction. Its k-mesh is 2×2 shifted for structures and 3×3 shifted for energies, which are extrapolated from a Gaussian smearing of 0.2 eV. Each energy had a search for lower electronic states. rev-vdW-DF2's also tested for a magnet, and the other methods have spin only where it found one. In a bond or a structure the slab's atoms are marked (s) and the layer's (l), and z is from the slab's highest atom under the layer alone. Atoms count as bonded within 1.22 times the sum of their covalent radii plus 0.1 Å, and hollows of different stacking aren't told apart. Wavenumbers are with the slab held still, so by the reduced mass the stretch of a bond to one of its atoms is too low, by up to about half where that atom is much the lighter. The layer is held still too, so the stretch of a heavy atom's bond to one of its light atoms can be several times too low. The layer's copies are spectators, and whatever the equation names is added to them. Every structure has that same count, which stay whole on the slab but are arranged anew, and its energy is taken against the layer alone, as its own search arranged it, which needn't be the lowest way. What is added can squeeze the spectators into the rest of a small cell, which can cost more than on a wide face at this coverage. Only a metal atom that is added, bare or in a complex, may bond to spectators, and not if one of its ligands is their like. Any other bond to one counts as another species, and so as another step. Whether such a layer would form, or last at a process's temperature, isn't tested here. Each reactant and product is at its lowest found, in a cell of its own with the whole layer.", "the_layer_alone_in_rev-vdW-DF2": {"copies_by_their_bonds": {"C to 1 Ru (×5)": 2}}, "search": "The learned potential PET-MAD began 18 scans and 40 guesses with the bonds half made, tried tops in 64 further arrangements of the spectators, and refined the lowest. DFT tried 3 of its lowest paths, and a lower one may exist. Moves between sites, of the spectators too, are taken to be faster than the step.", "known_errors": ["Against 15 barriers of small molecules on Ru, Rh, Ir and NiAl, derived from measurements (three are those of functionals that match molecular beams, one of them RPBE), the mean absolute error was 0.41 eV (46% of the mean size) in rev-vdW-DF2, 0.50 (55%) in r²SCAN+rVV10, 0.35 (39%) in optB88-vdW and 0.16 (18%) in RPBE. On average rev-vdW-DF2 put the 7 from the gas 0.56 eV (77%) too low, the 5 splittings on the surface 0.29 eV (31%) too low and the 3 recombinations 0.28 eV (22%) too high. In rev-vdW-DF2, 29 differences between them of over 0.2 eV (0.87 on average) were 58% off, and 86% had the right sign. So rev-vdW-DF2 missed our pass mark (0.2 eV and 25%, with differences under 50% off and 85% right in sign). RPBE met it. Trends between faces are barely tested. No measured case had a halogen, a precursor or a large ligand, or was on Mo or a silicide.", "That check is of clean faces. Among spectators only two values were checked, water's binding among O on Ru and CO's barrier to burning among O on Rh (with 0.44 of a layer, against the measured 0.5), and the mean absolute error was 0.18 eV (20% of the mean size) in rev-vdW-DF2, 0.33 (37%) in r²SCAN+rVV10, 0.18 (21%) in optB88-vdW and 0.27 (30%) in RPBE. These are too few for a pass.", "A lower arrangement may exist. A fragment that is no step's reactant has seldom had such a start.", "Of 161 random states and tops on covered faces, a search twice as long from another seed found one lower by over 0.1 eV for 29 (18%), by 1.12 eV at most, and only a higher one for 25. It found one for 1 of the 2 that had none.", "In 14 random cases with no spin in the narrower cells, VASP's r²SCAN+rVV10 gave the saddles' heights over their two ends within 0.008 eV of this program's on average (1.0% of their mean size), and 0.04 eV at worst."], "outcome": "The top is a saddle that was converged on DFT's forces, with a negative curvature along its mode. DFT relaxations from its two sides gave the structures before and after it. Those could stop at 0.05 eV/Å, so either may be a shelf and no true minimum.", "top_above_the_reactants_eV": {"covered": {"rev-vdW-DF2": 0.69, "r²SCAN+rVV10": 0.72, "optB88-vdW": 0.74, "RPBE": 0.88, "range": "0.19 eV, 25% of their mean size (0.05 eV without RPBE)"}, "clean": {"rev-vdW-DF2": 0.72, "r²SCAN+rVV10": 0.77, "optB88-vdW": 0.77, "RPBE": 0.85}}, "top_above_the_free_molecule_eV": {"covered": {"rev-vdW-DF2": -0.02, "r²SCAN+rVV10": -0.14, "optB88-vdW": -0.04, "RPBE": 1.04, "range": "1.18 eV, 381% of their mean size (0.12 eV without RPBE)", "signs": "differ, but only by RPBE's"}, "clean": {"rev-vdW-DF2": -0.12, "r²SCAN+rVV10": -0.25, "optB88-vdW": -0.11, "RPBE": 0.83}}, "top_above_the_products_eV": {"covered": {"rev-vdW-DF2": 1.36, "r²SCAN+rVV10": 1.46, "optB88-vdW": 1.36, "RPBE": 1.38, "range": "0.10 eV, 7% of their mean size (0.10 eV without RPBE)"}, "clean": {"rev-vdW-DF2": 1.47, "r²SCAN+rVV10": 1.6, "optB88-vdW": 1.47, "RPBE": 1.39}}, "reaction_energy_eV": {"covered": {"rev-vdW-DF2": -0.67, "r²SCAN+rVV10": -0.74, "optB88-vdW": -0.62, "RPBE": -0.5, "range": "0.24 eV, 38% of their mean size (0.12 eV without RPBE)", "signs": "agree"}, "clean": {"rev-vdW-DF2": -0.75, "r²SCAN+rVV10": -0.83, "optB88-vdW": -0.7, "RPBE": -0.54}}, "rise_of_the_top_from_the_clean_face_eV": {"rev-vdW-DF2": 0.1, "r²SCAN+rVV10": 0.11, "optB88-vdW": 0.07, "RPBE": 0.22, "range": "0.15 eV, 120% of their mean size (0.04 eV without RPBE)", "signs": "agree"}, "rates": {"about": "By transition-state theory, at kT/h over the highest in free energy of the top and the two sides, with no tunnelling, diffusion or count of equivalent paths. Where two fragments meet, a constant is per site, and is to be multiplied by both coverages. The adsorbate's atoms vibrate harmonically on a rigid slab, with imaginary modes and those under 50 cm⁻¹ raised to that, which understates the entropy of what is loosely bound. They leave out the layer's own vibrations and the entropy of its arrangements.", "°C": [200, 300, 400], "forward": {"rev-vdW-DF2_zero_point_change_to_the_top_eV": -0.24, "rev-vdW-DF2_prefactor_over_the_top_at_300_°C_per_s": "5.7e+12", "log10_rate_constant_per_s": {"rev-vdW-DF2": [7.8, 8.8, 9.4], "r²SCAN+rVV10": [7.6, 8.5, 9.2], "optB88-vdW": [7.3, 8.3, 9.0], "RPBE": [5.8, 7.1, 8.0], "range": [2.0, 1.7, 1.4], "range_without_RPBE": [0.5, 0.5, 0.4]}}, "backward": {"rev-vdW-DF2_zero_point_change_to_the_top_eV": -0.12, "rev-vdW-DF2_prefactor_over_the_top_at_300_°C_per_s": "2.0e+13", "log10_rate_constant_per_s": {"rev-vdW-DF2": [-0.1, 2.3, 4.0], "r²SCAN+rVV10": [-1.1, 1.5, 3.3], "optB88-vdW": [-0.1, 2.3, 4.0], "RPBE": [-0.2, 2.2, 3.9], "range": [1.0, 0.8, 0.7], "range_without_RPBE": [1.0, 0.8, 0.7]}}, "from_the_gas": {"about": "Of an ideal gas that is trapped at every collision, and then either leaves or takes this step, on 15 sites a nm². It assumes a free way to where the path begins, which may be a ready hole in the layer, so the real chance may be orders of magnitude lower.", "collisions_per_site_and_s_at_10_Pa": [12000.0, 11000.0, 10000.0], "log10_chance_per_collision_if_the_way_in_is_free": {"rev-vdW-DF2": [-1.7, -2.0, -2.1], "r²SCAN+rVV10": [-0.6, -1.0, -1.2], "optB88-vdW": [-1.4, -1.7, -1.9], "RPBE": [-13.0, -11.3, -10.0], "range": [12.4, 10.3, 8.8], "range_without_RPBE": [1.1, 1.0, 0.9]}}}, "in_rev-vdW-DF2": {"apart": {"CH3CH2OH*": "O to 1 Ru", "CH3CH2O*": "O to 3 Ru", "H*": "H to 3 Ru"}, "along_the_path": {"before": {"eV_against_the_top_on_the_structures_mesh": -0.62, "parting_O8–H9_Å": 0.99, "bonded": "O to 1 Ru"}, "top": {"eV_against_the_top_on_the_structures_mesh": 0.0, "parting_O8–H9_Å": 1.42, "bonded": "O to 1 Ru; H to 1 Ru"}, "after": {"eV_against_the_top_on_the_structures_mesh": -1.28, "parting_O8–H9_Å": 3.15, "bonded": "O to 3 Ru; H to 3 Ru"}}, "at_the_top": {"bonds_to_the_slab_Å": {"O8–Ru(s)": [2.13], "H9–Ru(s)": [1.95]}, "own_bonds_Å": {"C1–H2": 1.11, "C1–H3": 1.1, "C1–H4": 1.1, "C1–C5": 1.52, "C5–H6": 1.11, "C5–H7": 1.12, "C5–O8": 1.42}, "bader_charge_e": -0.4, "bader_charges_e": {"C1": 0.02, "H2": -0.01, "H3": -0.01, "H4": -0.0, "C5": 0.5, "H6": -0.01, "H7": -0.02, "O8": -0.97, "H9": 0.1}, "work_function_eV": {"the_layer_alone": 3.92, "with_it": 3.8}, "wavenumbers_cm-1": "1165i 58 65 102 135 192 253 348 419 591 764 829 863 1014 1066 1109 1232 1315 1341 1402 1411 1429 2674 2873 2888 2960 2998", "to_the_nearest_spectators_Å": ["H3–H(l) 3.25", "H2–H(l) 3.39"], "structure_Å": "C1 0.00 0.00 3.39; H2 0.61 -0.39 2.55; H3 -0.23 -0.84 4.06; H4 0.61 0.73 3.94; C5 -1.28 0.64 2.87; H6 -1.92 0.97 3.71; H7 -1.87 -0.12 2.30; O8 -0.99 1.76 2.05; H9 -2.10 2.18 1.26; Ru(s) -0.61 1.51 -0.03; Ru(s) -3.39 1.53 -0.05; H(l) -2.02 -3.42 4.92; H(l) 3.92 -1.04 2.27"}}, "notes": ["Some of the clean face's values are from a cell of another width.", "In RPBE the reactant lies above the free molecule at this structure, so barriers and rates from that state mean little there."], "doubts": ["The barrier to getting through the layer from the gas has no estimate here, and may be what limits this step."], "run_times": ["a search for a fragment's layers with the learned potential PET-MAD (208 atoms): 3,954 s on 16 vCPUs (AMD EPYC).", "anneals by molecular dynamics, and relaxations with a learned potential, and not DFT (136 atoms): 114 s on one shared H100.", "relaxations with a learned potential, and not DFT (136 atoms): 2 s on one shared H100.", "rev-vdW-DF2 relaxation of a slab in our DFT code, 4 runs (136 atoms): 252 to 344 s each on 16 vCPUs (AMD EPYC).", "rev-vdW-DF2 single point on a slab in our DFT code, with a search for lower electronic states, 3 runs (136 to 145 atoms): 80 to 2,112 s each on 16 vCPUs (AMD EPYC, Intel Xeon).", "a search for a fragment's poses with the learned potential PET-MAD (109 atoms): 677 s on 16 vCPUs (AMD EPYC).", "a search for a step's saddles with the learned potential PET-MAD, 2 runs (109 to 145 atoms): 717 to 1,945 s each on 16 vCPUs (AMD EPYC, Intel Xeon).", "a search for a fragment's poses among spectators with the learned potential PET-MAD (145 atoms): 622 s on 16 vCPUs (Intel Xeon).", "rev-vdW-DF2 search for a saddle and its ends in our DFT code, with the learned potential PET-MAD choosing the steps (145 atoms): 3,226 s on 16 vCPUs (AMD EPYC).", "r²SCAN+rVV10 single point on a slab in our DFT code, with a search for lower electronic states, 2 runs (136 to 145 atoms): 437 to 498 s each on 16 vCPUs (AMD EPYC).", "optB88-vdW single point on a slab in our DFT code, with a search for lower electronic states, 2 runs (136 to 145 atoms): 120 to 230 s each on 16 vCPUs (AMD EPYC, Intel Xeon).", "RPBE single point on a slab in our DFT code, with a search for lower electronic states, 2 runs (136 to 145 atoms): 109 to 123 s each on 16 vCPUs (AMD EPYC).", "rev-vdW-DF2 force constants of an adsorbate by finite differences in our DFT code, 2 runs (145 atoms): 954 to 1,059 s each on 16 vCPUs (AMD EPYC)."]}